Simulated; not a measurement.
{"material": "amorphous SiO₂/largely crystalline HfO₂ with an oxide layer of 50% C and 50% Y", "family": "dipole layers between amorphous silica and largely crystalline hafnia", "design": {"dopant": "Y", "codopant": "C", "share": 50}, "added_cations_1e14_per_cm2": {"C": 3.63, "Y": 3.63}, "method": "Learned potentials made this structure. NEP89 quenched the two films, and PET-MAD relaxed them, and then, with every mass set to 25 u, melted the middle of the stack at 5000 K, held it at 3200 K for 4.5 ps, cooled it to 1400 K in 9 ps and then to 100 K, and relaxed it. r²SCAN at 500 eV (PAW, Γ point, dipole correction) then relaxed it for up to 12 steps, towards 0.12 eV/Å. Atoms tagged 0 stayed where the potentials put them, and those tagged 2 moved as one body. The undoped stacks' and crystalline oxides' values were calculated beforehand in the DFT code, with the same PAW files. A threshold shift is the vacuum step of a blank, which is the same stack with a layer of HfO₂, less this stack's. In trials with C alone, no chain of bonds joined the silica to the hafnia in 12 of 16 cells. The shift of such a cell is that of two separate faces with the oxide between them, and not of a bonded gate stack. About half of the carbon was free CO₂.", "check_against_measurements": "This method missed its check: for six elements, differences between mean shifts were 0.32 V off, where 0.25 was allowed and predicting no change gives 0.44. That supports a large change's direction, and not its size. The other quantities are unchecked. No measured shift was compared for C. Measured with Y alone, in other stacks: −0.14 V for 0.1 nm of its oxide, and −0.22 V for 0.7 nm (Zheng et al., IEEE Transactions on Electron Devices, 2022).", "limits": "There is no silicon channel, gate metal or fixed charge, and the layer was put at the interface by hand. The potentials have no explicit long-range electrostatics. PET-MAD's energies favour large dipoles more than r²SCAN's do, so it probably exaggerates differences between layers. The slab's free faces can set its gap. The melt's height is fixed by an assumed volume for each oxide, which the added thickness mostly repeats.", "note": "This is one small glass. Its step scatters from glass to glass by 0.6 to 1.2 V, depending on the layer, so only the mean of many is a prediction. A state's shares are as the DFT code divides it among the atoms, and another division would give other shares.", "zero_of_the_shifts": "The blank only adds HfO₂ to HfO₂, which should shift nothing, yet its vacuum step lies 0.26 ± 0.05 V from that of the stack with no layer, for an unknown cause. So the zero of these shifts is unsure by about that much, and those from the blank were mostly more negative than the measured ones.", "threshold_shift_of_all_cells_V": {"mean": -0.481, "standard_error": 0.088, "cells": 124, "mean_from_the_stack_with_no_layer": -0.215}, "r2SCAN": {"vacuum_step_hafnia_less_silica_eV": -1.408, "slab_gap_eV": 4.005, "highest_filled_state_shares": {"O": 0.95, "Si": 0.01, "Hf": 0.04, "C": 0.0, "Y": 0.01}, "lowest_empty_state_shares": {"O": 0.45, "Si": 0.0, "Hf": 0.55, "C": 0.0, "Y": 0.0}, "threshold_shift_V": 0.44, "largest_force_left_eV_per_angstrom": 0.442, "dopants": {"C": {"effective_coordination_number": 2.46, "oxygen_bond_angstrom": 1.222, "share_of_its_oxygens_on_Si": 0.0, "share_of_its_oxygens_on_Hf": 0.3}, "Y": {"effective_coordination_number": 5.52, "oxygen_bond_angstrom": 2.274, "share_of_its_oxygens_on_Si": 0.37, "share_of_its_oxygens_on_Hf": 0.47}}, "Si_O_Si_bridges": 45, "oxygens_on_one_Si": 6, "O_O_bonds": 0}, "structure_from_the_learned_potentials": {"cell_angstrom": [10.5, 10.5, 30.0], "elements": "O O O Si O O Si O O Si Si Si O O Si Si O Si O Si O Si Si Si O O Si O Si O O O Si Si O O Si O O Si O O Si O O O O O O O O O O Si O Si Si O O Si O O O O O O O O Si O O O O Hf Hf O O O O O O O O Hf Hf O O Hf O O O Hf O O O O Hf Hf O O O O Hf O Hf O O O Hf O Hf Hf O O O O O Hf Hf Hf O O O Hf Hf O O Hf O Hf O O O Hf O Hf O O O O Hf O Hf O O C O O Y Y O O Y C O O O O O O O Y O O C C", "tags": "0110111100111100010000100000110111010111101111010000110011100111100010102121122122212112121111111122221112222122121112211221221112222211211222111111111111111111111111", "positions_angstrom": [[9.99, 1.163, 5.437], [6.67, 1.326, 10.866], [3.913, 8.246, 13.047], [6.334, 0.602, 7.227], [10.114, 8.22, 9.404], [7.889, 5.828, 13.078], [6.776, 2.824, 11.508], [0.439, 9.344, 11.466], [8.33, 4.993, 7.93], [7.31, 4.896, 9.194], [0.005, 1.854, 9.38], [4.099, 8.528, 9.803], [8.301, 9.716, 10.69], [0.375, 2.986, 10.441], [10.016, 8.405, 7.818], [2.273, 7.023, 7.047], [2.165, 5.665, 6.149], [7.606, 6.642, 11.717], [5.89, 4.426, 8.513], [10.462, 2.546, 6.226], [2.137, 4.033, 8.218], [7.879, 7.685, 6.004], [3.92, 4.19, 11.693], [8.198, 4.75, 6.313], [9.816, 9.944, 7.317], [5.176, 10.099, 6.675], [4.969, 8.501, 6.897], [7.59, 0.715, 6.208], [6.035, 10.106, 14.523], [7.478, 6.219, 10.14], [8.616, 7.689, 7.441], [5.218, 3.263, 11.811], [0.981, 4.048, 11.507], [9.568, 8.746, 10.83], [2.608, 6.528, 8.572], [7.49, 3.748, 10.339], [9.007, 10.452, 5.992], [2.473, 3.554, 12.08], [3.79, 4.622, 10.136], [7.709, 0.518, 9.957], [2.683, 10.453, 11.915], [3.49, 7.952, 6.452], [4.589, 7.008, 12.126], [8.945, 7.62, 11.83], [8.986, 1.423, 9.634], [4.963, 0.13, 13.376], [8.546, 9.016, 5.24], [0.004, 4.349, 12.699], [6.987, 0.029, 8.592], [0.841, 7.789, 7.096], [8.214, 6.169, 5.47], [1.482, 3.083, 5.865], [3.942, 7.173, 10.665], [4.122, 9.81, 12.305], [6.249, 7.796, 6.159], [5.566, 3.624, 7.114], [2.462, 5.14, 9.379], [6.159, 7.309, 12.037], [1.077, 0.673, 9.706], [2.477, 4.132, 6.633], [10.492, 2.224, 7.809], [7.626, 2.845, 12.839], [4.852, 9.532, 10.871], [2.602, 9.158, 9.626], [4.176, 5.54, 12.645], [5.664, 2.043, 7.427], [4.088, 3.887, 6.486], [4.992, 8.235, 8.486], [1.691, 10.045, 10.67], [6.736, 4.058, 6.066], [1.316, 5.319, 10.508], [9.41, 3.754, 5.883], [3.57, 0.385, 22.746], [10.304, 10.295, 21.099], [2.157, 5.642, 23.231], [1.553, 9.186, 21.17], [6.554, 7.584, 19.202], [8.778, 2.144, 24.711], [8.78, 9.139, 24.712], [5.636, 5.626, 17.345], [1.042, 0.393, 22.946], [6.293, 3.894, 22.946], [0.72, 9.143, 24.758], [3.807, 6.04, 17.949], [10.074, 0.392, 24.338], [4.019, 0.895, 19.492], [9.015, 6.568, 18.246], [2.158, 9.142, 23.231], [2.104, 0.074, 18.493], [8.779, 5.644, 24.713], [5.12, 9.295, 15.651], [3.104, 3.871, 20.642], [2.127, 2.322, 21.122], [10.177, 1.319, 20.006], [7.046, 5.801, 21.093], [2.125, 5.592, 21.195], [5.395, 7.305, 20.87], [9.591, 2.813, 18.786], [8.821, 7.387, 22.754], [3.528, 9.14, 24.704], [8.822, 0.388, 22.755], [0.719, 2.143, 24.759], [1.116, 7.207, 20.495], [4.872, 9.189, 20.751], [7.631, 5.592, 17.092], [6.294, 0.395, 22.946], [3.568, 3.889, 22.748], [1.04, 3.892, 22.943], [4.821, 7.392, 24.333], [10.024, 6.111, 20.669], [7.41, 9.143, 23.239], [2.156, 2.143, 23.231], [7.551, 9.218, 21.098], [5.967, 2.142, 24.759], [8.037, 4.121, 18.919], [4.907, 3.233, 20.763], [9.92, 8.676, 19.988], [4.821, 0.391, 24.331], [10.074, 3.892, 24.337], [6.883, 2.1, 16.779], [7.248, 1.941, 20.99], [1.043, 7.392, 22.945], [6.295, 7.394, 22.948], [6.685, 3.792, 20.44], [4.821, 3.892, 24.332], [5.968, 5.642, 24.76], [7.293, 7.568, 16.363], [6.018, 8.623, 17.461], [0.418, 3.936, 18.023], [7.408, 2.143, 23.238], [3.526, 2.14, 24.702], [3.528, 5.644, 24.703], [0.721, 5.641, 24.758], [10.074, 7.391, 24.337], [4.121, 8.0, 17.58], [8.541, 7.215, 20.07], [3.57, 7.388, 22.746], [8.67, 1.727, 17.479], [4.314, 5.976, 19.983], [8.819, 3.891, 22.755], [7.409, 5.643, 23.24], [5.968, 9.144, 24.759], [6.243, 0.059, 20.413], [7.427, 3.797, 16.0], [6.638, 0.876, 15.312], [1.641, 3.008, 15.012], [1.732, 9.722, 15.182], [2.717, 6.015, 16.277], [0.51, 5.892, 17.068], [8.576, 7.708, 14.51], [1.792, 6.733, 18.707], [9.142, 5.758, 15.655], [3.185, 8.052, 15.474], [3.049, 0.471, 19.015], [10.031, 9.425, 14.814], [0.806, 7.758, 15.555], [2.662, 2.54, 14.79], [6.424, 10.38, 18.436], [5.832, 3.02, 18.509], [0.603, 3.488, 15.267], [4.587, 2.43, 16.86], [8.829, 4.103, 14.017], [7.155, 9.146, 13.95], [3.667, 3.758, 18.436], [4.651, 3.065, 17.93], [0.662, 9.025, 15.182]]}, "structure_after_r2SCAN": {"cell_angstrom": [10.5, 10.5, 30.0], "elements": "O O O Si O O Si O O Si Si Si O O Si Si O Si O Si O Si Si Si O O Si O Si O O O Si Si O O Si O O Si O O Si O O O O O O O O O O Si O Si Si O O Si O O O O O O O O Si O O O O Hf Hf O O O O O O O O Hf Hf O O Hf O O O Hf O O O O Hf Hf O O O O Hf O Hf O O O Hf O Hf Hf O O O O O Hf Hf Hf O O O Hf Hf O O Hf O Hf O O O Hf O Hf O O O O Hf O Hf O O C O O Y Y O O Y C O O O O O O O Y O O C C", "tags": "0110111100111100010000100000110111010111101111010000110011100111100010102121122122212112121111111122221112222122121112211221221112222211211222111111111111111111111111", "positions_angstrom": [[9.99, 1.163, 5.437], [6.679, 1.303, 10.825], [3.974, 8.226, 13.016], [6.334, 0.602, 7.227], [10.147, 8.227, 9.398], [7.987, 5.767, 13.015], [6.815, 2.794, 11.461], [0.452, 9.39, 11.456], [8.33, 4.993, 7.93], [7.31, 4.896, 9.194], [0.034, 1.857, 9.386], [4.108, 8.515, 9.797], [8.294, 9.669, 10.677], [0.353, 2.999, 10.46], [10.016, 8.405, 7.818], [2.273, 7.023, 7.047], [2.165, 5.665, 6.149], [7.65, 6.623, 11.704], [5.89, 4.426, 8.513], [10.462, 2.546, 6.226], [2.137, 4.033, 8.218], [7.879, 7.685, 6.004], [3.968, 4.158, 11.652], [8.198, 4.75, 6.313], [9.816, 9.944, 7.317], [5.176, 10.099, 6.675], [4.969, 8.501, 6.897], [7.59, 0.715, 6.208], [6.287, 10.002, 14.369], [7.485, 6.215, 10.129], [8.616, 7.689, 7.441], [5.278, 3.259, 11.78], [1.064, 4.009, 11.515], [9.597, 8.752, 10.818], [2.608, 6.528, 8.572], [7.525, 3.728, 10.305], [9.007, 10.452, 5.992], [2.553, 3.452, 12.008], [3.83, 4.618, 10.104], [7.733, 0.486, 9.946], [2.749, 10.431, 11.932], [3.49, 7.952, 6.452], [4.622, 6.968, 12.101], [9.014, 7.587, 11.795], [9.038, 1.362, 9.655], [5.136, 0.052, 13.308], [8.546, 9.016, 5.24], [0.199, 4.323, 12.788], [6.987, 0.029, 8.592], [0.841, 7.789, 7.096], [8.214, 6.169, 5.47], [1.482, 3.083, 5.865], [3.969, 7.155, 10.65], [4.203, 9.785, 12.277], [6.249, 7.796, 6.159], [5.566, 3.624, 7.114], [2.487, 5.136, 9.373], [6.192, 7.25, 12.048], [1.158, 0.721, 9.723], [2.477, 4.132, 6.633], [10.492, 2.224, 7.809], [7.692, 2.769, 12.768], [4.897, 9.51, 10.835], [2.615, 9.151, 9.642], [4.185, 5.506, 12.609], [5.664, 2.043, 7.427], [4.088, 3.887, 6.486], [4.992, 8.235, 8.486], [1.734, 10.066, 10.682], [6.736, 4.058, 6.066], [1.372, 5.297, 10.533], [9.41, 3.754, 5.883], [3.967, 0.242, 22.502], [10.834, 10.264, 20.831], [2.554, 5.499, 22.987], [2.009, 9.05, 20.918], [6.936, 7.392, 18.961], [9.175, 2.0, 24.466], [9.177, 8.996, 24.468], [5.912, 5.625, 17.065], [1.439, 0.249, 22.701], [6.69, 3.75, 22.702], [1.117, 9.0, 24.513], [4.1, 5.942, 17.749], [10.471, 0.248, 24.094], [4.239, 0.691, 19.098], [9.391, 6.498, 18.052], [2.555, 8.998, 22.987], [2.275, -0.231, 18.28], [9.176, 5.5, 24.469], [5.408, 9.174, 15.516], [3.5, 3.689, 20.424], [2.485, 2.152, 20.89], [10.588, 1.259, 19.713], [7.43, 5.661, 20.881], [2.516, 5.446, 20.949], [5.78, 7.178, 20.647], [9.887, 2.728, 18.521], [9.218, 7.243, 22.509], [3.925, 8.996, 24.46], [9.219, 0.244, 22.51], [1.117, 2.0, 24.514], [1.478, 7.066, 20.302], [5.148, 9.02, 20.438], [7.929, 5.533, 16.952], [6.691, 0.251, 22.701], [3.966, 3.746, 22.504], [1.438, 3.749, 22.699], [5.219, 7.249, 24.088], [10.39, 5.972, 20.44], [7.807, 9.0, 22.994], [2.553, 2.0, 22.986], [7.73, 9.01, 20.877], [6.365, 1.999, 24.515], [8.348, 4.051, 18.73], [5.242, 2.869, 20.53], [10.241, 8.604, 19.917], [5.218, 0.248, 24.087], [10.471, 3.748, 24.093], [7.147, 1.985, 16.605], [7.644, 1.849, 20.752], [1.44, 7.248, 22.7], [6.692, 7.25, 22.703], [6.969, 3.659, 20.214], [5.219, 3.748, 24.088], [6.365, 5.498, 24.516], [7.638, 7.522, 16.224], [6.311, 8.509, 17.312], [0.604, 3.806, 17.532], [7.805, 2.0, 22.993], [3.924, 1.997, 24.457], [3.926, 5.5, 24.458], [1.118, 5.498, 24.513], [10.471, 7.248, 24.093], [4.404, 7.914, 17.483], [8.902, 7.1, 19.889], [3.968, 7.244, 22.502], [8.898, 1.576, 17.351], [4.782, 5.738, 19.788], [9.216, 3.747, 22.51], [7.806, 5.5, 22.995], [6.365, 9.001, 24.515], [6.487, -0.052, 20.249], [7.667, 3.706, 15.885], [6.907, 0.776, 15.136], [1.184, 2.127, 14.736], [1.907, 9.666, 15.32], [3.003, 6.005, 16.084], [0.789, 5.84, 16.814], [8.882, 7.646, 14.385], [2.114, 6.586, 18.511], [9.391, 5.659, 15.498], [3.415, 8.041, 15.389], [3.255, 0.211, 18.707], [10.222, 9.473, 14.814], [0.951, 7.668, 15.238], [2.319, 1.973, 14.648], [6.724, 10.268, 18.289], [6.112, 3.009, 18.262], [0.023, 2.28, 14.836], [4.836, 2.271, 16.68], [8.917, 3.999, 13.924], [7.406, 9.056, 13.777], [3.93, 3.653, 18.222], [4.916, 2.963, 17.709], [0.836, 8.994, 15.128]]}, "run_times": ["melt and quench of 2 cells with the learned potential PET-MAD, 64 runs (166 atoms): 2,106 to 6,745 s each on 4 vCPUs (AMD EPYC, Intel Xeon).", "r²SCAN relaxation, 125 runs (166 atoms): 161 to 999 s each on 16 vCPUs (AMD EPYC, Intel Xeon).", "HSE06 single point, 4 runs (166 atoms): 435 to 1,223 s each on 16 vCPUs (AMD EPYC, Intel Xeon)."]}